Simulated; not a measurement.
{"series": "Responses to fields and strains: HfO2 with 4 Si on cation sites, in a cell of 32 formula units, stress-free", "what_changes": "the dopants' arrangement", "about": "These values are gathered from the members' own records, and the series may have further members that aren't given here. A pair of members is compared in the methods that have both. The methods disagree on it if two put it in opposite orders, each by more than any stated margin, and it's otherwise too close to tell if one is within that margin. Signs are counted likewise. A percentage is null where the mean size is within the margin. Agreement between methods doesn't show that they're right.", "quantities": [{"quantity": "the tetragonal phase's mean static permittivity", "methods_and_checks": ["DFT, for one domain at 0 K, from structures that the learned potential PET-MAD proposed. Each functional has its own relaxations. Against measurements, the static permittivity of stress-free cells in r²SCAN+rVV10 had errors of −31 to +145% (8 values) in HfO2 and its alloys and −11 to +27% (6 values) in ZrO2 and its alloys."], "members": [{"member": "in quasi-random arrangement 1", "note": "In every method the tetragonal cell has distorted with the cell's own period, and only 29 to 43% of the Hf and Zr that could have eight bonds keep them. That can halve its permittivity. In r²SCAN+rVV10 the tetragonal cell would deform if it were wholly free, so its permittivity is only that of a held cell. The other methods weren't tested for that.", "PBEsol": 26.9, "LDA": 27.6, "HSE06": 24.4}, {"member": "in quasi-random arrangement 2", "note": "In every method the tetragonal cell has distorted with the cell's own period, and only 50 to 68% of the Hf and Zr that could have eight bonds keep them. That can halve its permittivity. The tetragonal phase's ions don't respond linearly to fields of ±1 MV/cm in r²SCAN+rVV10, so its linear values may hold only for much smaller ones.", "r²SCAN+rVV10": 36.4, "r²SCAN": 33.8, "PBEsol": 38.2, "LDA": 43.2, "HSE06": 34.4}, {"member": "in quasi-random arrangement 3", "note": "In every method the tetragonal cell has distorted with the cell's own period, and only 46 to 57% of the Hf and Zr that could have eight bonds keep them. That can halve its permittivity.", "r²SCAN+rVV10": 27.5, "r²SCAN": 26.8, "PBEsol": 28.6, "LDA": 30.5, "HSE06": 25.4}, {"member": "clustered on neighbouring sites", "note": "In every method the tetragonal cell has distorted with the cell's own period, and only 39 to 50% of the Hf and Zr that could have eight bonds keep them. That can halve its permittivity.", "r²SCAN+rVV10": 27.2, "LDA": 31.3}, {"member": "filling adjacent cation planes in turn, normal to the polar phase's a axis", "note": "In every method the tetragonal cell has distorted with the cell's own period, and only 50% of the Hf and Zr that could have eight bonds keep them. That can halve its permittivity.", "r²SCAN+rVV10": 25.7, "r²SCAN": 28.8, "LDA": 24.8, "HSE06": 29.9}, {"member": "filling adjacent cation planes in turn, normal to the polar phase's b axis", "r²SCAN+rVV10": 30.1, "r²SCAN": 34.8, "PBEsol": 31.2, "LDA": 28.7, "HSE06": 29.9}, {"member": "filling adjacent cation planes in turn, normal to the polar phase's c axis", "note": "In every method the tetragonal cell has distorted with the cell's own period, and only 50 to 64% of the Hf and Zr that could have eight bonds keep them. That can halve its permittivity. The tetragonal phase's atoms moved further after its cell was relaxed, which leaves a stress of 0.5 GPa in LDA.", "r²SCAN+rVV10": 27.5, "r²SCAN": 27.4, "PBEsol": 29.2, "LDA": 30.9, "HSE06": 25.8}]}, {"quantity": "the monoclinic phase's mean static permittivity", "methods_and_checks": ["DFT, for one domain at 0 K, from structures that the learned potential PET-MAD proposed. Each functional has its own relaxations. Against measurements, the static permittivity of stress-free cells in r²SCAN+rVV10 had errors of −31 to +145% (8 values) in HfO2 and its alloys and −11 to +27% (6 values) in ZrO2 and its alloys."], "members": [{"member": "in quasi-random arrangement 1", "note": "In every method the monoclinic cell lies 28 to 35% of the way from the pure phase to the tetragonal phase, so its permittivity can be far from an undistorted one's.", "r²SCAN+rVV10": 19.5, "r²SCAN": 19.9, "PBEsol": 19.2, "LDA": 17.9, "HSE06": 19.4}, {"member": "in quasi-random arrangement 2", "r²SCAN+rVV10": 18.1, "r²SCAN": 17.8, "PBEsol": 18.8, "LDA": 17.4, "HSE06": 17.2}, {"member": "in quasi-random arrangement 3", "note": "In r²SCAN and HSE06 the monoclinic cell lies 27 to 28% of the way from the pure phase to the tetragonal phase, so its permittivity can be far from an undistorted one's. Of two searches for the stress-free monoclinic phase, before any neutral vacancy was added, the less distorted cell was kept, which lay 24% of the way to another phase or variant. The other, at 29%, was 5 meV per formula unit lower in r²SCAN+rVV10.", "r²SCAN+rVV10": 19.3, "r²SCAN": 17.9, "PBEsol": 18.5, "LDA": 18.3, "HSE06": 17.4}, {"member": "clustered on neighbouring sites", "note": "In every method the monoclinic cell lies 32 to 37% of the way from the pure phase to the tetragonal phase, so its permittivity can be far from an undistorted one's.", "r²SCAN+rVV10": 22.6, "r²SCAN": 23.7, "PBEsol": 20.5, "LDA": 19.0}, {"member": "filling adjacent cation planes in turn, normal to the polar phase's a axis", "r²SCAN+rVV10": 17.4, "r²SCAN": 17.9, "PBEsol": 18.0, "LDA": 17.3, "HSE06": 17.5}, {"member": "filling adjacent cation planes in turn, normal to the polar phase's b axis", "note": "In r²SCAN+rVV10, r²SCAN and HSE06 the monoclinic cell lies 25% of the way from the pure phase to the polar phase, so its permittivity can be far from an undistorted one's.", "r²SCAN+rVV10": 17.9, "r²SCAN": 17.9, "PBEsol": 19.7, "LDA": 18.1, "HSE06": 17.3}, {"member": "filling adjacent cation planes in turn, normal to the polar phase's c axis", "note": "No value in r²SCAN+rVV10. It relaxed to a structure nearer to the tetragonal phase."}], "agreement": {"margin": 0.2, "all methods": {"on_each_member's_sign": {"agree": 6, "disagree": 0}, "on_each_pair's_order": {"agree": 7, "disagree": 5, "too_close_to_tell": 3}}, "r²SCAN against r²SCAN+rVV10": {"on_each_member's_sign": {"agree": 6, "disagree": 0}, "on_each_pair's_order": {"agree": 8, "disagree": 0, "too_close_to_tell": 7}, "mean_difference": 0.05, "mean_absolute_difference_as_percent_of_the_mean_size": 3.2, "mean_absolute_difference_in_changes_between_members_as_percent_of_their_mean_size": 47.8}, "PBEsol against r²SCAN+rVV10": {"on_each_member's_sign": {"agree": 6, "disagree": 0}, "on_each_pair's_order": {"agree": 10, "disagree": 3, "too_close_to_tell": 2}, "mean_difference": -0.0167, "mean_absolute_difference_as_percent_of_the_mean_size": 5.5, "mean_absolute_difference_in_changes_between_members_as_percent_of_their_mean_size": 77.8}, "LDA against r²SCAN+rVV10": {"on_each_member's_sign": {"agree": 6, "disagree": 0}, "on_each_pair's_order": {"agree": 10, "disagree": 0, "too_close_to_tell": 5}, "mean_difference": -1.13, "mean_absolute_difference_as_percent_of_the_mean_size": 6.3, "mean_absolute_difference_in_changes_between_members_as_percent_of_their_mean_size": 74.4}, "HSE06 against r²SCAN+rVV10": {"on_each_member's_sign": {"agree": 5, "disagree": 0}, "on_each_pair's_order": {"agree": 3, "disagree": 1, "too_close_to_tell": 6}, "mean_difference": -0.68, "mean_absolute_difference_as_percent_of_the_mean_size": 3.9, "mean_absolute_difference_in_changes_between_members_as_percent_of_their_mean_size": 85.7}}}]}